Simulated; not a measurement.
{"formula": "LaRh2Pt", "space_group": "R-3m", "property": "Bader charges", "method": {"name": "r²SCAN, with Bader's analysis of the density", "program": "our DFT code", "known_error": "In our tests on over 100 crystals, our DFT code's and VASP's mean charges of an element differed by 0.01 e in the median, and by about 0.3 e at most, in perchlorates, where our DFT code's match a calculation with all the electrons."}, "notes": ["Sites are numbered by element in the order of the structure's list, and are given only where an element's atoms differ by 0.05 e or more.", "A Bader charge is not an oxidation state: in a salt it's usually smaller, and in an alloy it also counts how the atoms share the space.", "Our own script averages the atoms' charges, and gives any maximum of the density on a bond between two like atoms of a non-metal or metalloid to those atoms.", "Electrons between the atoms, as in an electride, count as an atom's unless the density has a maximum there.", "The values leave out spin–orbit coupling."], "values": {"mean_charges_e": {"La": 1.53, "Rh": -0.41, "Pt": -0.71}, "charges_of_unlike_sites_e": {"La1": 1.66, "La2": 1.46, "Pt1": -0.95, "Pt2": -0.59}, "mean_basin_volumes_Å3": {"La": 19.7, "Rh": 17.4, "Pt": 19.2}}, "structure": {"cell": {"a": 5.373, "c": 26.576}, "sites": [["La", "3a", 0, 0, 0], ["La", "6c", 0, 0, 0.1375], ["Rh", "18h", 0.1659, 0.8341, 0.2513], ["Pt", "3b", 0, 0, 0.5], ["Pt", "6c", 0, 0, 0.3327]], "relaxed_in": "r²SCAN", "starting_structure": "a calculated one from the Open Quantum Materials Database"}, "ground_state": {"method": "r²SCAN", "program": "our DFT code", "energy_above_hull_meV_per_atom": 0, "magnetic_order": "none"}, "run_times": {"this_property": ["Our DFT code, r²SCAN single point with Bader charges (12 atoms, 500 k-points): 42 s on 4 vCPUs (AMD EPYC)."]}}